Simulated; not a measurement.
{"formula": "SnGe7Te8", "space_group": "R3m", "property": "large polarons", "method": {"name": "r²SCAN+rVV10, by Fröhlich's model and Feynman's solution of it, from the band masses, the Born charges and the vibrations at Γ, with the response to a field in r²SCAN", "program": "dft", "known_error": "In our tests on six simple semiconductors and halides, the electrons' coupling lay within 20% of the value that follows from measurements in five (listed by Devreese, arXiv:cond-mat/0004497) and was half of it in CuCl (whose measured phonon we took from memory), and holes, edges of d or f bands and compounds of Pb, Bi or Po weren't tested."}, "notes": ["Those differ slightly, which adds to the error of any difference between the runs, and can by itself fail a check.", "Spin–orbit coupling is left out. Where the edge is made of the p, d or f levels of Sn or Te, it can change a mass severalfold, and the other values change with the mass.", "Masses are in electron masses, at the polar phonons' energy from each band edge, and α is the Fröhlich coupling. The model leaves out short-range forces, which can trap a carrier whatever its α.", "The remaining notes are on the crystal's structure and ground state.", "The ground state's two gaps alone don't show whether spin–orbit coupling has inverted the bands."], "caution": "Some of these results are doubtful; see the notes after them.", "values": {"electron_frohlich_coupling": 0.199, "electron_polaron_binding_meV": 3.6, "electron_polaron_mass_m_e": 0.2, "hole_frohlich_coupling": 0.12, "hole_polaron_binding_meV": 2.2, "hole_polaron_mass_m_e": 0.083, "mean_longitudinal_polar_phonon_meV": 18}, "structure": {"cell": {"a": 8.415, "c": 21.837}, "sites": [["Sn", "3a", 0, 0, 0], ["Ge", "3a", 0, 0, 0.4979], ["Ge", "9b", 0.1672, 0.8328, 0.3267], ["Ge", "9b", 0.1662, 0.8338, 0.8279], ["Te", "3a", 0, 0, 0.2611], ["Te", "3a", 0, 0, 0.7614], ["Te", "9b", 0.1619, 0.8381, 0.5923], ["Te", "9b", 0.1685, 0.8315, 0.0964]], "relaxed_in": "r²SCAN+rVV10", "starting_structure": "an ordered model of a disordered alloy, made by putting other elements into a structure from the Materials Project or the Crystallography Open Database and relaxing it with the learned potential PET-OMat"}, "ground_state": {"method": "r²SCAN+rVV10", "program": "dft", "energy_above_hull_meV_per_atom": 30, "magnetic_order": "none"}, "notes_on_the_results": {"notes": ["ε∞ is 36.44 and ε₀ is 82.6, and 1/ε∞ − 1/ε₀, as a mean over directions, is 0.0147. The longitudinal polar modes that screen most lie between 15 and 20 meV.", "Electrons: the conductivity mass is 0.19, and α uses ⟨√m⟩² = 0.23, over 2 bands. Summed over the polar modes, α is 0.20, and with a mean phonon of 18 meV the length √(ħ/2mω) is 30.3 Å. The polaron is bound by 3.6 meV, and its mass is 0.20. With the band's anisotropy, the coupling is taken to add to the polaron's mass as α = 0.26 would in a round band. By direction and band, the masses run from about 0.073 to 0.67 or more, so one mass stands for them only roughly.", "Holes: the conductivity mass is 0.081, and α uses ⟨√m⟩² = 0.086. Summed over the polar modes, α is 0.12, and with a mean phonon of 18 meV the length √(ħ/2mω) is 49.8 Å. The polaron is bound by 2.2 meV, and its mass is 0.083. Another valley, 0.13 eV further from the gap, is left out.", "With so narrow a calculated gap, ε∞ and a light band's mass can be far off, and the polarons' values with them.", "Spin–orbit coupling may invert the bands, and these values, which leave it out, could then be far off.", "The remaining notes are on the crystal's structure and ground state.", "In r²SCAN+rVV10, a gap as narrow as this crystal's is often half the real one, or less."]}, "run_times": {"this_property": ["r²SCAN+rVV10 finite-difference Γ-point phonons with their ground state (16 atoms, 108 k-points): 5.4 min on 16 vCPUs (AMD EPYC).", "r²SCAN DFPT permittivity and Born charges with their ground state (16 atoms, 108 k-points, 384-point k-mesh for the field's response in a reduced basis): 8.8 min on 16 vCPUs (AMD EPYC).", "r²SCAN DFPT permittivity and Born charges with their ground state (16 atoms, 7×7×7 k-mesh, 7×7×7 k-mesh for the density and further k-points of its own for the field's response): 6.8 min on 16 vCPUs (AMD EPYC).", "r²SCAN+rVV10 single point with band energies, 6 runs (16 atoms, 4×4×4 k-mesh): from 10 s (bands at 11 k-points) to 23 s (bands at 56 k-points) on 16 vCPUs (AMD EPYC), summing to 84 s.", "Together these used 5.9 vCPU-hours."]}}